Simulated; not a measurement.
{"formula": "C14H20FNOS", "space_group": "P2_1", "property": "relaxed structure and formation energy", "method": {"name": "r²SCAN+rVV10", "program": "dft", "known_error": "On molecular and organic crystals with hydrogen in our tests, none with a Hubbard U, it put 14 formation energies 0.1 eV per atom below their measured enthalpies, and made volumes 5% too small, on average. Its competing phases and elements may have used any of our builds. Put on one zero, their energies agreed within 0.13 meV per atom in nine of ten, but about one magnetic run in fifty ended in another state."}, "notes": ["The hull is built from a list of measured and predicted phases of these elements, in the same method. Most of those were relaxed by a learned potential and then loosely by DFT, which in a few left the potential's cell as it was.", "The formation energy leaves out zero-point energy, which matters with so much hydrogen.", "The cohesive energy is relative to free atoms, and not to free molecules.", "An organic compound can lie far above the hull and still keep, since its bonds change only over high barriers.", "The groups are judged by their atoms' distances, and leave out bonds to metals.", "A label such as C1 counts that element's sites, in the structure's order.", "The formation energy is relative to graphite, H₂ molecules, O₂ molecules, N₂ molecules, orthorhombic S₈ and F₂ molecules.", "Our list of phases has no other structure of this formula, so none was compared.", "In a crystal of molecules, the gap in r²SCAN+rVV10 was typically 35 to 45% narrower than by G₀W₀ in our tests."], "values": {"formation_energy_eV_per_atom": -0.18, "energy_above_hull_meV_per_atom": 174, "cohesive_energy_eV_per_atom": 4.56, "band_gap_eV": 3.8, "gap_is_direct": false, "least_direct_gap_eV": 3.81, "density_g_per_cm3": 1.35, "volume_Å3_per_atom": 8.72, "magnetic_order": "none", "covalent_groups_of_non_metals_per_formula_unit": {"C14H20FNOS": 1}, "dimensions_of_bonding": 0, "is_polar": true, "nearest_neighbours_Å": {"C–H": 1.08, "C–F": 1.35, "C–C": 1.38, "C–N": 1.48, "O–S": 1.49}, "neighbours": {"C1": "3 C (1 at 1.39, 1 at 1.40 and 1 at 1.51 Å)", "C2, C3, C4 and C9": "1 H at 1.08 to 1.09 Å and 2 C at 1.38 to 1.40 Å (C–C–C 118 to 121°)", "C5, C12 and C13": "3 H at 1.09 Å and 1 C at 1.52 to 1.53 Å", "C6": "1 H at 1.09 Å, 1 N at 1.48 Å and 2 C at 1.51 and 1.54 Å", "C7 and C11": "2 H at 1.09 Å (108 to 109° apart) and 2 C at 1.53 to 1.54 Å (C–C–C 102 to 103°)", "C8": "1 F at 1.35 Å and 2 C at 1.38 Å", "C10": "3 C (2 at 1.52 and 1 at 1.53 Å) and 1 S at 1.86 Å", "C14": "2 H at 1.09 and 1.10 Å (109° apart), 1 N at 1.49 Å and 1 C at 1.53 Å (N–C–C 104°)", "H1, H2, H3, H4, H5, H6, H7, H8, H9, H10, H11, H12, H13, H14, H15, H16, H17, H18, H19 and H20": "1 C at 1.08 to 1.10 Å", "O": "1 S at 1.49 Å", "N": "2 C at 1.48 and 1.49 Å (110° apart) and 1 S at 1.68 Å", "S": "1 O at 1.49 Å, 1 N at 1.68 Å and 1 C at 1.86 Å", "F": "1 C at 1.35 Å"}, "lowest_mixture_of_other_formulas": [{"formula": "CH4", "space_group": "I-43m", "share_of_atoms": 0.461, "formation_energy_eV_per_atom": -0.258, "structure_is_from": "the Materials Project"}, {"formula": "C", "share_of_atoms": 0.276}, {"formula": "NH4F", "space_group": "P-43m", "share_of_atoms": 0.158, "formation_energy_eV_per_atom": -0.962, "structure_is_from": "our own calculations"}, {"formula": "H2O", "space_group": "R-3", "share_of_atoms": 0.079, "formation_energy_eV_per_atom": -1.067, "structure_is_from": "the Materials Project"}, {"formula": "S", "share_of_atoms": 0.026}], "energy_above_that_mixture_meV_per_atom": 174}, "structure": {"cell": {"a": 9.168, "b": 5.978, "c": 12.486, "beta": 104.47}, "sites": [["C", "2a", 0.0166, 0, 0.3088], ["C", "2a", 0.0319, 0.7848, 0.2701], ["C", "2a", 0.0935, 0.1469, 0.7647], ["C", "2a", 0.1267, 0.575, 0.688], ["C", "2a", 0.1174, 0.2883, 0.083], ["C", "2a", 0.1504, 0.1517, 0.3516], ["C", "2a", 0.1978, 0.156, 0.4787], ["C", "2a", 0.2328, 0.2266, 0.7592], ["C", "2a", 0.2528, 0.4395, 0.7221], ["C", "2a", 0.28, 0.21, 0.1087], ["C", "2a", 0.301, 0.9525, 0.5059], ["C", "2a", 0.2947, 0.9633, 0.0837], ["C", "2a", 0.372, 0.3536, 0.0483], ["C", "2a", 0.3916, 0.9635, 0.4186], ["H", "2a", 0.0481, 0.1805, 0.1208], ["H", "2a", 0.0842, -0.0198, 0.7962], ["H", "2a", 0.0705, 0.2845, -0.0066], ["H", "2a", 0.1109, 0.4604, 0.1107], ["H", "2a", 0.1019, 0.1522, 0.5158], ["H", "2a", 0.1423, 0.7232, 0.2674], ["H", "2a", 0.1403, 0.7421, 0.6579], ["H", "2a", 0.1238, 0.3209, 0.3195], ["H", "2a", 0.2268, 0.8588, 0.124], ["H", "2a", 0.2342, 0.7986, 0.4958], ["H", "2a", 0.2618, 0.3092, 0.5054], ["H", "2a", 0.2585, 0.9372, -0.0058], ["H", "2a", 0.364, 0.4975, 0.7198], ["H", "2a", 0.3219, 0.3429, 0.9595], ["H", "2a", 0.3726, 0.5284, 0.0731], ["H", "2a", 0.3737, 0.9565, 0.5896], ["H", "2a", 0.4118, 0.9074, 0.1113], ["H", "2a", 0.4233, 0.799, 0.394], ["H", "2a", 0.4935, 0.0643, 0.4484], ["H", "2a", 0.4885, 0.2955, 0.0646], ["O", "2a", 0.3406, 0.49, 0.2813], ["N", "2a", 0.2881, 0.0745, 0.3216], ["S", "2a", 0.3768, 0.2549, 0.2565], ["F", "2a", 0.354, 0.0918, 0.7924]], "relaxed_in": "r²SCAN+rVV10", "before_relaxation": {"source": "a measured one from the Crystallography Open Database", "space_group": "P2_1", "cell": {"a": 9.411, "b": 6.155, "c": 12.59, "beta": 104.26}, "sites": [["C", "2a", 0.0209, 0, 0.3121], ["C", "2a", 0.0294, 0.7943, 0.2734], ["C", "2a", 0.092, 0.1661, 0.7625], ["C", "2a", 0.1169, 0.5753, 0.6865], ["C", "2a", 0.1248, 0.2693, 0.0891], ["C", "2a", 0.1525, 0.1423, 0.3553], ["C", "2a", 0.2036, 0.1377, 0.4783], ["C", "2a", 0.2255, 0.2446, 0.7566], ["C", "2a", 0.24, 0.4494, 0.721], ["C", "2a", 0.2812, 0.1972, 0.1164], ["C", "2a", 0.3002, 0.941, 0.5021], ["C", "2a", 0.3005, 0.9615, 0.091], ["C", "2a", 0.3721, 0.3429, 0.0588], ["C", "2a", 0.3818, 0.9486, 0.4149], ["H", "2a", 0.0675, 0.1678, 0.1189], ["H", "2a", 0.0836, 0.0281, 0.7904], ["H", "2a", 0.0882, 0.2758, 0.0109], ["H", "2a", 0.1183, 0.4105, 0.1199], ["H", "2a", 0.1211, 0.1247, 0.5114], ["H", "2a", 0.1208, 0.7393, 0.2713], ["H", "2a", 0.1266, 0.7153, 0.6614], ["H", "2a", 0.1305, 0.2919, 0.33], ["H", "2a", 0.2328, 0.8747, 0.1186], ["H", "2a", 0.2425, 0.8091, 0.4971], ["H", "2a", 0.258, 0.2684, 0.5056], ["H", "2a", 0.2821, 0.9425, 0.0132], ["H", "2a", 0.3319, 0.5037, 0.72], ["H", "2a", 0.3348, 0.3313, 0.9808], ["H", "2a", 0.3655, 0.4911, 0.0809], ["H", "2a", 0.3664, 0.9497, 0.5744], ["H", "2a", 0.3989, 0.9171, 0.1251], ["H", "2a", 0.4032, 0.8029, 0.3938], ["H", "2a", 0.4733, 0.027, 0.4401], ["H", "2a", 0.4727, 0.2971, 0.0786], ["O", "2a", 0.3336, 0.4673, 0.2863], ["N", "2a", 0.2835, 0.063, 0.3217], ["S", "2a", 0.3714, 0.2411, 0.2609], ["F", "2a", 0.3451, 0.1205, 0.7905]]}}, "measured": ["Measured at 298 K: a = 9.411 Å, b = 6.155 Å, c = 12.590 Å and β = 104.26° (Journal of Organic Chemistry, 2013; COD 4028604). The relaxed volume is 6.2% smaller. In the measured cell, the relaxed fractional coordinates put every atom but H within 0.22 Å of its measured place, and every H within 0.33 Å. A measured place of H is often rough, above all where it was found with X-rays, which hardly see H and put it too near the atom that it is bonded to."], "notes_on_the_results": {"notes": ["DFT reaches this structure both by itself and after a learned potential has taken the relaxation's first steps. No distortion of lower symmetry was looked for, except any that an order of spins or orbitals brings, so the crystal may be unstable against one.", "Its volume ends 6% smaller than in the measured structure from which it began. The calculation leaves out thermal and zero-point expansion.", "The strongest bonds, judged by their lengths, form separate C₁₄H₂₀ONSF groups, and the shortest contact between those is H–O at 2.26 Å. Between atoms other than H it is C–F at 3.13 Å.", "The NH₄F in the mixture lies 11 meV per atom below a measured form, which is in space group P6_3mc (COD 2107259).", "No moments survive from a start with parallel spins.", "The band gap is indirect, from a point near k = (0.5, 0.42, −0.5) to the zone-boundary point k = (0, 0.5, 0.5). The least direct gap lies at the zone-boundary point k = (0.5, 0.5, −0.5). Here k is in the reciprocal axes of the conventional cell."]}, "run_times": {"relaxation_and_ground_state": ["The learned potential PET-MAD, first guess at the structure, which DFT may not use (76 atoms): 71 s on 4 vCPUs (AMD EPYC).", "r²SCAN+rVV10 single point, 2 runs (76 atoms, 18 k-points, spin-polarised): 19 to 31 s each on 16 vCPUs.", "r²SCAN+rVV10 relaxation, 3 runs (76 atoms): from 28 s (72 k-points, 2 steps) to 50 s (18 k-points, 14 steps) on 16 vCPUs (AMD EPYC), summing to 1.8 min.", "r²SCAN+rVV10 single point with band energies, 3 runs (76 atoms, 18 k-points): from 29 s (bands at 37 k-points) to 39 s (bands at 34 k-points) on 16 vCPUs (AMD EPYC), summing to 99 s.", "Together these used 74 vCPU-minutes."]}}